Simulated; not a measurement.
{"formula": "BaLu2O4", "space_group": "Pnma", "property": "point defect", "of": {"defect": "Zr on Lu's site", "site": ["Lu", "4c", 0.0782, 0.25, 0.8921]}, "method": {"name": "HSE06 supercell at one k-point, with the atoms relaxed from where r²SCAN left them after a search in PBEsol, and corrected for its size", "program": "VASP 6.6.1, with our DFT code for the band gap and the permittivities, and pydefect 0.10.1 for the correction", "known_error": "Twenty donors' levels were 0.13 eV from measured ones on average, but the eight deeper than 0.1 eV were 0.3 off and the worst 1.2; those tests had no relaxation in the hybrid."}, "notes": ["Only the nearest neighbours are listed, so longer bonds may be left out. An element's sites are numbered in the order in which the structure lists them.", "The remaining notes are on the crystal's structure and ground state.", "The gap in r²SCAN is typically 20 to 30% too narrow, by our tests."], "caution": "Some of these results are doubtful; see the notes after them.", "values": {"host_band_gap_eV": 4.72, "stable_charges": [1, 0], "further_charges_may_be_stable": true, "transition_levels": [{"charges": "+1/0", "above_valence_band_eV": 4.69, "below_conduction_band_eV": 0.03, "kind": "shallow donor"}]}, "structure": {"cell": {"a": 10.299, "b": 3.379, "c": 11.93}, "sites": [["Ba", "4c", 0.2463, 0.25, 0.1499], ["Lu", "4c", 0.0724, 0.25, 0.3897], ["Lu", "4c", 0.0782, 0.25, 0.8921], ["O", "4c", 0.07, 0.25, 0.5738], ["O", "4c", 0.2908, 0.25, 0.8461], ["O", "4c", 0.3866, 0.25, 0.5179], ["O", "4c", 0.4804, 0.25, 0.2825]], "relaxed_in": "r²SCAN", "starting_structure": "a calculated one from the Materials Project"}, "ground_state": {"method": "r²SCAN", "program": "our DFT code", "energy_above_hull_meV_per_atom": 0, "magnetic_order": "none"}, "notes_on_the_results": {"notes": ["Charges from +1 to −1 were calculated, in a supercell of 84 atoms whose images lie 10.1 Å apart. There, at one mean-value k-point, away from Γ, VASP relaxed 31 defect structures with PBEsol, and then, with r²SCAN, the best at each charge that the defect held. A relaxation stops, often at its first step in the second functional, once it is predicted to gain under 4 meV more in the first or 8 meV in the second, and that gain is counted. One that runs out of steps may have up to 50 meV left. The size correction (after Kumagai and Oba) uses a static permittivity of 16.3 to 18.8 by axis. Each of two sites of Lu had its own search through the charges. The numbers here are for the site Lu2, on which the defect costs least in r²SCAN, to within 0.05 eV, at a charge of 0.", "VASP then relaxed the perfect cell and two of the defect's structures in HSE06, on the same lattice. The perfect cell's atoms moved by up to 0.01 Å, which gained 0.02 eV, and the defect's structures were given the same moves beforehand. The valence-band top is the perfect cell's highest level, moved by r²SCAN's step from its k-point to the true top. The gap of 4.72 eV is HSE06's by our DFT code on r²SCAN's structure, plus the 0.03 eV by which relaxing widened it at the cell's k-point.", "With r²SCAN, VASP also ran the states that are stable or nearly so in a larger supercell, of 168 atoms whose images lie 14.5 Å apart, but at a charge of 0, a carrier that was held in the first cell didn't stay localised there. So they all keep the first cell's energies, of which that state's is less sure than usual.", "As the Fermi level rises through the gap, the defect's charge goes from +1 to 0. (+1/0) is shallow: no deeper state of its electron was found, and a hydrogen-like model with a calculated band mass of 0.57 free-electron masses binds it by roughly 0.026 eV. No negative state was found to be stable in the gap (but no starting structure put a second electron into the first one's distortion).", "Counting from the valence-band top, the study from r²SCAN's energies, in HSE06's gap of 4.69 eV on r²SCAN's structure, has (+1/0) at 4.49 eV. That study's energy at a charge of 0 isn't plain r²SCAN's, whose self-interaction tends to spread a carrier. The trapped electron's energy is taken from its orbital, as calculated in the same structure without that carrier. Not all of that study's levels are settled.", "At a charge of +1, it has 6 O at 2.09 to 2.17 Å, where Lu had 6 O at 2.22 to 2.29 Å.", "In HSE06 some of the charge is in a band at a charge of 0, so that state is left out.", "The defect's own relaxation in HSE06 gained 0.01 eV at +1.", "Where Zr has a partly filled d or f shell, its levels are less sure, since its starting structures and spins come from semilocal functionals, and a hybrid too can misplace such a shell. At a charge of −1 the extra electrons spread widely from each of the search's usual starting structures that settled in PBEsol, whose conduction band lies too low. So four distorted starting structures were relaxed again at a k-point where that band lies 1.00 eV higher. None gave a settled structure with those electrons localised in the gap. A DX centre isn't ruled out.", "The levels on the other site are only for information, and are from r²SCAN's energies, counted from HSE06's valence-band top. On Lu1 it costs 0.16 eV more in mid-gap, and has (+1/0) at 4.34 eV.", "These further numbers aren't settled. A state at a charge of 0 isn't counted, since some of the charge is in a band. If it is counted, then by HSE06's own states, at +1 and 0, (+1/0) lies 0.06 eV inside the conduction band. The energy of so spread an electron depends on the cell. At its one k-point, the perfect crystal's lowest empty level lies 0.34 eV above the conduction-band bottom, and the electron gains up to 0.11 eV by exchange with itself.", "A shallow level's depth isn't the hybrid's own, since the model takes its mass and permittivity from the study in r²SCAN. HSE06 often makes so wide a gap too narrow, by a few tenths of an eV or, in the widest, by over 2 eV, so levels may lie further from one edge or both than is given, and one just inside the true gap may be missed.", "The remaining notes are on the crystal's structure and ground state.", "Learned potentials relaxed some other structures of this formula and put them higher, and DFT didn't calculate them, so one may still be lower."]}, "run_times": {"this_property": ["Our DFT code, r²SCAN single point (28 atoms, 24 k-points): 40 s on 4 vCPUs (Intel Xeon Platinum 8259CL).", "Our DFT code, HSE06 single point with band energies (28 atoms, 12 k-points, bands at 3 k-points): 2.3 min on 16 vCPUs (AMD EPYC).", "Our DFT code, r²SCAN single point with band energies (28 atoms, 48 k-points, bands at 4 k-points): 24 s on 4 vCPUs (AMD EPYC 9R45).", "Our DFT code, r²SCAN DFPT Γ-point phonons, permittivity and Born charges with their ground state (28 atoms, 24 k-points, further k-points of its own for the field's response): 7 s on one H100 GPU.", "pydefect, finite-size charge corrections, 46 runs: 2 to 7 s each on 4 vCPUs, summing to 2.2 min.", "Its runs, timed or not, include those on the perfect crystal, and the semilocal search for the defect's structures."]}}